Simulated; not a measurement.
{"formula": "CaGeIrO6", "space_group": "P-31c", "property": "Mössbauer parameters", "of": {"nucleus": "193Ir"}, "method": {"name": "r²SCAN", "program": "dft", "known_error": "These runs use the DFT code's usual PAW data, as the ground state did."}, "notes": ["The hyperfine field rests on the calculated magnetic order, leaves out its orbital and dipolar parts, which can be as large, and isn't given as a value. It has hardly been tested at this nucleus, and may be several times off.", "Spin–orbit coupling is left out, which can move the gradients at and beside Ir. In our tests it moved some heavy elements' by next to nothing, and Bi's in Bi₂Se₃ by over half.", "The gradients are those of the magnetic state, whose order, uneven filling of the orbitals or slight distortion can give a site a gradient or an asymmetry that the structure's symmetry forbids.", "The gradient at Ir depends on how its open d shell is filled, which spin–orbit coupling, left out here, can change. In our tests on four salts of Fe with nearly degenerate d orbitals, the splittings were mostly 1.6 to 3 times too large.", "The remaining notes are on the crystal's structure and ground state.", "The magnetic orders were compared without spin–orbit coupling, which is strong on Ir, and can change which is lowest.", "r²SCAN can choose the wrong magnetic order, or give one to a crystal that really has none."], "caution": "The crystal's structure or ground state is in some doubt; see the notes after the results.", "values": {"sites": {"Ir": {"isomer_shift_mm_per_s": 0.84, "quadrupole_splitting_mm_per_s": 0.89, "Vzz_1e21_V_per_m2": 5.75, "asymmetry": 0.17, "Vzz_axis": "along c", "contact_hyperfine_field_T": null}}}, "structure": {"cell": {"a": 5.053, "c": 10.042}, "sites": [["Ca", "2b", 0, 0, 0], ["Ge", "2c", "1/3", "2/3", 0.25], ["Ir", "2d", "2/3", "1/3", 0.25], ["O", "12i", 0.0046, 0.3711, 0.1462]], "relaxed_in": "r²SCAN", "starting_structure": "a calculated one from the Alexandria database"}, "ground_state": {"method": "r²SCAN", "program": "dft", "energy_above_hull_meV_per_atom": 12, "magnetic_order": "antiferromagnetic", "kind_of_order_is_decided_in_this_method": null}, "notes_on_the_results": {"notes": ["The parameters are for atoms at rest. Velocities are for the γ ray of 73 keV. The splitting has the sign of eQVzz, for the ground level's tabulated quadrupole moment Q of +751 mb (Stone, IAEA, INDC(NDS)-0833, 2021).", "At Ir the calculation gives a contact hyperfine field of size 81.0 T.", "By Löwdin's projections in the DFT code, Ir's d orbitals hold 6.55 electrons, and dxy + dx²−y² − (dxz + dyz)/2 − dz² is −0.05, with z along the axis of Vzz. These counts move charge from anions to cations, so they compare only between sites with like neighbours, and to about 0.03 electron. A positive imbalance makes Vzz more positive, but uneven p orbitals, which aren't counted, often outweigh it.", "The isomer shift is against Ir metal, from the density at the nucleus by a straight line that is fitted to the measured shifts of 7 sites. So few sites make the known error itself unsure, and five of them are complex ions, which we calculated in salts of our own choice.", "The remaining notes are on the crystal's structure and ground state.", "The magnetic order is undecided, since the states that were compared may fill their orbitals differently.", "Without a U, the gap in r²SCAN of a compound with moments on an open d shell can be several times too narrow.", "We don't give a verdict on whether the magnetic order is decided, which is in doubt."]}, "run_times": {"this_property": ["r²SCAN single point with electric field gradients (36 atoms, 90 k-points, spin-polarised): 57 s on 16 vCPUs (Intel Xeon).", "r²SCAN single point (36 atoms, 90 k-points, spin-polarised): 43 s on 16 vCPUs (AMD EPYC).", "Together these used 27 vCPU-minutes."]}}